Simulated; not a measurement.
{"formula": "Sc3Zr3MnBi2", "space_group": "P-62m", "property": "Bader charges", "method": {"name": "r²SCAN, with Bader's analysis of the density", "program": "our DFT code", "known_error": "In our tests on over 100 crystals, our DFT code's and VASP's mean charges of an element differed by 0.01 e in the median, and by about 0.3 e at most, in perchlorates, where our DFT code's match a calculation with all the electrons."}, "notes": ["A Bader charge is not an oxidation state: in a salt it's usually smaller, and in an alloy it also counts how the atoms share the space.", "Our own script averages the atoms' charges, and gives any maximum of the density on a bond between two like atoms of a non-metal or metalloid to those atoms.", "Electrons between the atoms, as in an electride, count as an atom's unless the density has a maximum there.", "The values leave out spin–orbit coupling.", "The remaining notes are on the crystal's structure and ground state.", "r²SCAN can give a metal moments that are too large, or that the real one lacks, and can choose the wrong order."], "caution": "The crystal's structure or ground state is in some doubt; see the notes after the results.", "structure": {"cell": {"a": 7.793, "c": 4.013}, "sites": [["Sc", "3f", 0.3913, 0, 0], ["Zr", "3g", 0.77, 0, 0.5], ["Mn", "1a", 0, 0, 0], ["Bi", "2d", "1/3", "2/3", 0.5]], "relaxed_in": "r²SCAN", "starting_structure": "a calculated one from the Open Quantum Materials Database"}, "values": {"mean_charges_e": {"Sc": 1.38, "Zr": 0.69, "Mn": -2.45, "Bi": -1.88}, "mean_basin_volumes_Å3": {"Sc": 13.9, "Zr": 21.1, "Mn": 28.5, "Bi": 38.8}}, "ground_state": {"method": "r²SCAN", "program": "our DFT code", "energy_above_hull_meV_per_atom": 43, "magnetic_order": "antiferromagnetic", "kind_of_order_is_decided_in_this_method": false}, "notes_on_the_results": {"notes": ["The remaining notes are on the crystal's structure and ground state.", "The magnetic order is undecided, since the lowest states are too close to rank with confidence.", "In its magnetic order, a distortion strains the crystal by up to 0.3% and shifts atoms by up to 0.02 Å, which is averaged out in the structure that is given."]}, "run_times": {"this_property": ["Our DFT code, r²SCAN single point with Bader charges (18 atoms, 288 k-points, spin-polarised): 6.0 min on 16 vCPUs (AMD EPYC)."]}}